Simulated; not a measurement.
{"formula": "HoZrSb", "space_group": "I4/mmm", "property": "orbital make-up of the electronic states", "method": {"name": "r²SCAN+rVV10, with Löwdin's projections of the states", "program": "our DFT code", "known_error": "In our tests on 61 crystals, our DFT code and VASP agreed within 0.05 eV on a centre and 1 point on a share nine times in ten, but another choice of orbitals often changes a share by 10 to 60% of itself, and typically moves a centre by 0.1 eV, or by 0.3 for an early metal's d and 0.7 for a metal's p."}, "notes": ["Our DFT code projects the states on free atoms' orbitals, made orthogonal by Löwdin's method, and our own script averages over energy, so counts and shares are approximate.", "A shell's centre is the mean energy of the middle 80% of its filled states, over all its element's atoms, and its marks are the means around their 10% and 90% points. Its count includes its share of the bonds, so a formally empty shell has one too.", "Energies are from the Fermi level, and states are counted down to −17 eV. A shell may have gaps between its marks, so its centre is a mean and needn't be a level. Weight in a distant band can pull a mark far out, and the centre too.", "Densities of states are of both spins, and are converged to about 5%, except beside narrow peaks and in dips. Those at the Fermi level are averaged over about 0.1 eV, so beside a steep edge they take in its tail.", "The rest of the states lies in shells that aren't named, such as most elements' outer s, or in no orbital, as between the atoms. Most metals' empty p shells aren't projected on, so their neighbours' counts and shares take in part of that weight.", "The d shell of Ho is wide enough to take in part of the neighbours' states, so its weight in the filled states and at the Fermi level can be too high.", "These states are calculated without spin–orbit coupling, which would split Sb 5p.", "The remaining notes are on the crystal's structure and ground state.", "Ho is calculated as trivalent, with its 4f electrons held in the core, so their moment and levels are left out. Its PAW file is pslibrary's, regenerated with an added f projector that was set by agreement with VASP.", "The ground state's values with spin–orbit coupling are our DFT code's without it, plus the changes that VASP finds in r²SCAN, since our DFT code can't add it with our PAW files that hold 4f electrons in the core."], "caution": "The crystal's structure or ground state is in some doubt; see the notes after the results.", "values": {"filled_shells": {"Ho 5d": {"electrons_per_atom": 2.3, "centre_eV": -1.95, "lower_mark_eV": null, "upper_mark_eV": -0.2}, "Zr 4d": {"electrons_per_atom": 3.2, "centre_eV": -1.48, "lower_mark_eV": -4.4, "upper_mark_eV": -0.3}, "Sb 5s": {"electrons_per_atom": 1.4, "centre_eV": -10.01, "lower_mark_eV": -10.5, "upper_mark_eV": -8.8}, "Sb 5p": {"electrons_per_atom": 3.7, "centre_eV": -3.31, "lower_mark_eV": -4.7, "upper_mark_eV": -2.0}}, "states_at_the_fermi_level_per_eV_per_atom": 0.93, "mean_states_per_eV_per_atom_in_ranges_from_the_fermi_level": {"−1.5 to 0 eV": 0.79, "−0.3 to 0 eV": 1.02, "0 to 0.3 eV": 0.74, "0 to 1.5 eV": 0.54}, "shares_at_the_fermi_level_percent": {"Ho 5d": 41, "Zr 4d": 41, "Sb 5p": 4, "the rest": 14}, "states_at_the_fermi_level_per_eV_per_atom_of_its_element": {"Ho 5d": 1.14, "Zr 4d": 1.13, "Sb 5s": 0.012, "Sb 5p": 0.1}}, "structure": {"cell": {"a": 4.24, "c": 16.494}, "sites": [["Ho", "4e", 0, 0, 0.1766], ["Zr", "4c", 0, 0.5, 0], ["Sb", "4e", 0, 0, 0.366]], "relaxed_in": "r²SCAN+rVV10", "starting_structure": "a calculated one from the Materials Project"}, "ground_state": {"method": "r²SCAN+rVV10", "program": "our DFT code", "energy_above_hull_meV_per_atom": 0, "magnetic_order_without_4f_moments": "ferromagnetic", "kind_of_order_is_decided_in_this_method": false}, "notes_on_the_results": {"notes": ["Part of Ho 5d lies far down, among the s bands, which pull its lower mark down to −6.7 eV, so that isn't given as a value.", "Within 1.5 eV of the Fermi level the density of states, per eV and atom and averaged over about 0.1 eV, is highest (1.06) at −0.30 eV. It stays above half of that from −1.23 to +0.53 eV. Within 1.5 eV of the Fermi level it is lowest (0.29) at +0.80 eV.", "The remaining notes are on the crystal's structure and ground state.", "The magnetic order is undecided, since the lowest states are too close to rank with confidence. DFT often gives a metal weak moments, outside its 4f shells, that the real one lacks, so this one's may not be real."]}, "run_times": {"this_property": ["Our DFT code, r²SCAN+rVV10 single point with density of states, 2 runs (6 atoms, 16×16×16 k-mesh for the density of states, spin-polarised): 41 s (9×9×9 k-mesh) and 69 s (13×13×13 k-mesh) on 16 vCPUs (AMD EPYC)."]}}